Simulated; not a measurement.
{"series": "Core levels of the products of the adsorption of InMe3 on Ge(100)", "what_changes": "how the surface is ended", "about": "These values are gathered from the members' own records, and the series may have further members that aren't given here. A pair of members is compared in the methods that have both. The methods disagree on it if two put it in opposite orders, each by more than any stated margin, and it's otherwise too close to tell if one is within that margin. Signs are counted likewise. A percentage is null where the mean size is within the margin. Agreement between methods doesn't show that they're right.", "quantities": [{"quantity": "In 3d5/2 binding energy from the clean face's vacuum level, in eV", "methods_and_checks": ["Plane-wave PAW DFT in VASP 6.6.1, as the difference of total energies with and without a core hole, corrected on a surface for the hole's periodic images. Each functional takes the same structure, which r²SCAN+rVV10 in our DFT code relaxed, mostly from a learned potential's proposal. Each element's binding energies are tied to one measured line, so the functionals' agreement on their size shows little, and it's their changes between members that test them. The runs have a frozen core, and on our test molecules r²SCAN's 2p shifts of Al, Si, P and S were on average 6 to 7% larger than all-electron PySCF's, by up to 0.6 eV, and some metals' were off by as large a share or more. A small shift whose initial- and final-state parts nearly cancel can be off by a larger one. A member with unlike atoms of an element gives the sort that its note names. Unless the quantity names an element, that atom can be of another element from one member to the next, as the one that binds comes first. Outside metals each face has its own zero, its vacuum level, so a change of binding energy between faces includes that of their potentials, and spectra wouldn't show it as it stands. Members can differ in their site and coverage, and their own records have the known errors."], "members": [{"member": "bare Ge(100), with buckled dimers (p(2×2))", "note": "3d5/2 of In in C2H6In, bonded to 2 C, and to Ge of the surface; its sort is unchecked against measurements", "r²SCAN": 449.27, "HSE06": 449.25, "PBEsol": 449.16}, {"member": "Ge(100)-(2×1), with one H on each dimer atom", "note": "3d5/2 of In in C2H6In, bonded to 2 C, and to Ge of the surface; its sort is unchecked against measurements", "r²SCAN": 449.3, "HSE06": 449.29, "PBEsol": 449.22}, {"member": "Ge(100)-(2×1), with one OH and one H on each dimer, and every OH on the same side of the row", "note": "3d5/2 of In in C2H6In, bonded to 2 C, and to 2 O of the surface; its sort is unchecked against measurements", "r²SCAN": 449.57, "HSE06": 449.59, "PBEsol": 449.46}], "agreement": {"margin": 0.1, "all methods": {"on_each_member's_sign": {"agree": 3, "disagree": 0}, "on_each_pair's_order": {"agree": 2, "disagree": 0, "too_close_to_tell": 1}}, "HSE06 against r²SCAN": {"on_each_member's_sign": {"agree": 3, "disagree": 0}, "on_each_pair's_order": {"agree": 2, "disagree": 0, "too_close_to_tell": 1}, "mean_difference": -0.00333, "mean_absolute_difference_as_percent_of_the_mean_size": 0.0, "mean_absolute_difference_in_changes_between_members_as_percent_of_their_mean_size": 13.3}, "PBEsol against r²SCAN": {"on_each_member's_sign": {"agree": 3, "disagree": 0}, "on_each_pair's_order": {"agree": 2, "disagree": 0, "too_close_to_tell": 1}, "mean_difference": -0.1, "mean_absolute_difference_as_percent_of_the_mean_size": 0.0, "mean_absolute_difference_in_changes_between_members_as_percent_of_their_mean_size": 10.0}}}, {"quantity": "shift from free InMe3's In bonded to 3 C, in eV", "methods_and_checks": ["Plane-wave PAW DFT in VASP 6.6.1, as the difference of total energies with and without a core hole, corrected on a surface for the hole's periodic images. Each functional takes the same structure, which r²SCAN+rVV10 in our DFT code relaxed, mostly from a learned potential's proposal. Each element's binding energies are tied to one measured line, so the functionals' agreement on their size shows little, and it's their changes between members that test them. The runs have a frozen core, and on our test molecules r²SCAN's 2p shifts of Al, Si, P and S were on average 6 to 7% larger than all-electron PySCF's, by up to 0.6 eV, and some metals' were off by as large a share or more. A small shift whose initial- and final-state parts nearly cancel can be off by a larger one. A member with unlike atoms of an element gives the sort that its note names. Unless the quantity names an element, that atom can be of another element from one member to the next, as the one that binds comes first. Outside metals each face has its own zero, its vacuum level, so a change of binding energy between faces includes that of their potentials, and spectra wouldn't show it as it stands. Members can differ in their site and coverage, and their own records have the known errors."], "members": [{"member": "bare Ge(100), with buckled dimers (p(2×2))", "note": "3d5/2 of In in C2H6In, bonded to 2 C, and to Ge of the surface; counted from free InMe3's In bonded to 3 C; its sort is unchecked against measurements", "r²SCAN": -1.23, "HSE06": -1.24, "PBEsol": -1.35}, {"member": "Ge(100)-(2×1), with one H on each dimer atom", "note": "3d5/2 of In in C2H6In, bonded to 2 C, and to Ge of the surface; counted from free InMe3's In bonded to 3 C; its sort is unchecked against measurements", "r²SCAN": -1.19, "HSE06": -1.2, "PBEsol": -1.29}, {"member": "Ge(100)-(2×1), with one OH and one H on each dimer, and every OH on the same side of the row", "note": "3d5/2 of In in C2H6In, bonded to 2 C, and to 2 O of the surface; counted from free InMe3's In bonded to 3 C; its sort is unchecked against measurements", "r²SCAN": -0.92, "HSE06": -0.9, "PBEsol": -1.04}], "agreement": {"margin": 0.1, "all methods": {"on_each_member's_sign": {"agree": 3, "disagree": 0}, "on_each_pair's_order": {"agree": 2, "disagree": 0, "too_close_to_tell": 1}}, "HSE06 against r²SCAN": {"on_each_member's_sign": {"agree": 3, "disagree": 0}, "on_each_pair's_order": {"agree": 2, "disagree": 0, "too_close_to_tell": 1}, "mean_difference": 0.0, "mean_absolute_difference_as_percent_of_the_mean_size": 1.2, "mean_absolute_difference_in_changes_between_members_as_percent_of_their_mean_size": 9.7}, "PBEsol against r²SCAN": {"on_each_member's_sign": {"agree": 3, "disagree": 0}, "on_each_pair's_order": {"agree": 2, "disagree": 0, "too_close_to_tell": 1}, "mean_difference": -0.113, "mean_absolute_difference_as_percent_of_the_mean_size": 10.2, "mean_absolute_difference_in_changes_between_members_as_percent_of_their_mean_size": 6.5}}}, {"quantity": "C 1s binding energy from the clean face's vacuum level, in eV", "methods_and_checks": ["Plane-wave PAW DFT in VASP 6.6.1, as the difference of total energies with and without a core hole, corrected on a surface for the hole's periodic images. Each functional takes the same structure, which r²SCAN+rVV10 in our DFT code relaxed, mostly from a learned potential's proposal. Each element's binding energies are tied to one measured line, so the functionals' agreement on their size shows little, and it's their changes between members that test them. The runs have a frozen core, and on our test molecules r²SCAN's 2p shifts of Al, Si, P and S were on average 6 to 7% larger than all-electron PySCF's, by up to 0.6 eV, and some metals' were off by as large a share or more. A small shift whose initial- and final-state parts nearly cancel can be off by a larger one. A member with unlike atoms of an element gives the sort that its note names. Unless the quantity names an element, that atom can be of another element from one member to the next, as the one that binds comes first. Outside metals each face has its own zero, its vacuum level, so a change of binding energy between faces includes that of their potentials, and spectra wouldn't show it as it stands. Members can differ in their site and coverage, and their own records have the known errors."], "members": [{"member": "bare Ge(100), with buckled dimers (p(2×2))", "note": "1s of C in CH3, bonded to 3 H, and to Ge of the surface; its sort is unchecked against measurements", "r²SCAN": 288.59, "HSE06": 288.57, "PBEsol": 288.6}, {"member": "Ge(100)-(2×1), with one H on each dimer atom", "note": "1s of C in CH3, bonded to 3 H, and to Ge of the surface; its sort is unchecked against measurements", "r²SCAN": 289.09, "HSE06": 289.1, "PBEsol": 289.06}, {"member": "Ge(100)-(2×1), with one OH and one H on each dimer, and every OH on the same side of the row", "note": "1s of C in CH3, bonded to 3 H, and to Ge of the surface; its sort is unchecked against measurements", "r²SCAN": 288.84, "HSE06": 288.89, "PBEsol": 288.84}], "agreement": {"margin": 0.1, "all methods": {"on_each_member's_sign": {"agree": 3, "disagree": 0}, "on_each_pair's_order": {"agree": 3, "disagree": 0}}, "HSE06 against r²SCAN": {"on_each_member's_sign": {"agree": 3, "disagree": 0}, "on_each_pair's_order": {"agree": 3, "disagree": 0}, "mean_difference": 0.0133, "mean_absolute_difference_as_percent_of_the_mean_size": 0.0, "mean_absolute_difference_in_changes_between_members_as_percent_of_their_mean_size": 14.0}, "PBEsol against r²SCAN": {"on_each_member's_sign": {"agree": 3, "disagree": 0}, "on_each_pair's_order": {"agree": 3, "disagree": 0}, "mean_difference": -0.00667, "mean_absolute_difference_as_percent_of_the_mean_size": 0.0, "mean_absolute_difference_in_changes_between_members_as_percent_of_their_mean_size": 8.0}}}, {"quantity": "shift from free InMe3's C bonded to 3 H and In, in eV", "methods_and_checks": ["Plane-wave PAW DFT in VASP 6.6.1, as the difference of total energies with and without a core hole, corrected on a surface for the hole's periodic images. Each functional takes the same structure, which r²SCAN+rVV10 in our DFT code relaxed, mostly from a learned potential's proposal. Each element's binding energies are tied to one measured line, so the functionals' agreement on their size shows little, and it's their changes between members that test them. The runs have a frozen core, and on our test molecules r²SCAN's 2p shifts of Al, Si, P and S were on average 6 to 7% larger than all-electron PySCF's, by up to 0.6 eV, and some metals' were off by as large a share or more. A small shift whose initial- and final-state parts nearly cancel can be off by a larger one. A member with unlike atoms of an element gives the sort that its note names. Unless the quantity names an element, that atom can be of another element from one member to the next, as the one that binds comes first. Outside metals each face has its own zero, its vacuum level, so a change of binding energy between faces includes that of their potentials, and spectra wouldn't show it as it stands. Members can differ in their site and coverage, and their own records have the known errors."], "members": [{"member": "bare Ge(100), with buckled dimers (p(2×2))", "note": "1s of C in CH3, bonded to 3 H, and to Ge of the surface; counted from free InMe3's C bonded to 3 H and In; its sort is unchecked against measurements", "r²SCAN": -0.76, "HSE06": -0.82, "PBEsol": -0.87}, {"member": "Ge(100)-(2×1), with one H on each dimer atom", "note": "1s of C in CH3, bonded to 3 H, and to Ge of the surface; counted from free InMe3's C bonded to 3 H and In; its sort is unchecked against measurements", "r²SCAN": -0.26, "HSE06": -0.28, "PBEsol": -0.41}, {"member": "Ge(100)-(2×1), with one OH and one H on each dimer, and every OH on the same side of the row", "note": "1s of C in CH3, bonded to 3 H, and to Ge of the surface; counted from free InMe3's C bonded to 3 H and In; its sort is unchecked against measurements", "r²SCAN": -0.51, "HSE06": -0.5, "PBEsol": -0.64}], "agreement": {"margin": 0.1, "all methods": {"on_each_member's_sign": {"agree": 3, "disagree": 0}, "on_each_pair's_order": {"agree": 3, "disagree": 0}}, "HSE06 against r²SCAN": {"on_each_member's_sign": {"agree": 3, "disagree": 0}, "on_each_pair's_order": {"agree": 3, "disagree": 0}, "mean_difference": -0.0233, "mean_absolute_difference_as_percent_of_the_mean_size": 5.9, "mean_absolute_difference_in_changes_between_members_as_percent_of_their_mean_size": 14.0}, "PBEsol against r²SCAN": {"on_each_member's_sign": {"agree": 3, "disagree": 0}, "on_each_pair's_order": {"agree": 3, "disagree": 0}, "mean_difference": -0.13, "mean_absolute_difference_as_percent_of_the_mean_size": 25.5, "mean_absolute_difference_in_changes_between_members_as_percent_of_their_mean_size": 8.0}}}, {"quantity": "shift from the substrate's own line, of a surface atom that the species has changed, in eV", "methods_and_checks": ["Plane-wave PAW DFT in VASP 6.6.1, as the difference of total energies with and without a core hole, corrected on a surface for the hole's periodic images. Each functional takes the same structure, which r²SCAN+rVV10 in our DFT code relaxed, mostly from a learned potential's proposal. Each element's binding energies are tied to one measured line, so the functionals' agreement on their size shows little, and it's their changes between members that test them. The runs have a frozen core, and on our test molecules r²SCAN's 2p shifts of Al, Si, P and S were on average 6 to 7% larger than all-electron PySCF's, by up to 0.6 eV, and some metals' were off by as large a share or more. A small shift whose initial- and final-state parts nearly cancel can be off by a larger one. A member with unlike atoms of an element gives the sort that its note names. Unless the quantity names an element, that atom can be of another element from one member to the next, as the one that binds comes first. Outside metals each face has its own zero, its vacuum level, so a change of binding energy between faces includes that of their potentials, and spectra wouldn't show it as it stands. Members can differ in their site and coverage, and their own records have the known errors."], "members": [{"member": "bare Ge(100), with buckled dimers (p(2×2))", "note": "3d5/2 of surface Ge bonded to 3 Ge, and to C of the species; its sort is unchecked against measurements", "r²SCAN": -0.05, "HSE06": -0.04, "PBEsol": -0.05}, {"member": "Ge(100)-(2×1), with one H on each dimer atom", "note": "3d5/2 of surface Ge bonded to H and 2 Ge, and to C of the species; its sort is unchecked against measurements", "r²SCAN": 0.44, "HSE06": 0.43, "PBEsol": 0.37}, {"member": "Ge(100)-(2×1), with one OH and one H on each dimer, and every OH on the same side of the row", "note": "3d5/2 of surface Ge bonded to 3 Ge, and to C of the species; its sort is unchecked against measurements", "r²SCAN": 0.16, "HSE06": 0.15, "PBEsol": 0.14}], "agreement": {"margin": 0.1, "all methods": {"on_each_member's_sign": {"agree": 2, "disagree": 0, "too_close_to_tell": 1}, "on_each_pair's_order": {"agree": 3, "disagree": 0}}, "HSE06 against r²SCAN": {"on_each_member's_sign": {"agree": 2, "disagree": 0, "too_close_to_tell": 1}, "on_each_pair's_order": {"agree": 3, "disagree": 0}, "mean_difference": -0.00333, "mean_absolute_difference_as_percent_of_the_mean_size": 4.6, "mean_absolute_difference_in_changes_between_members_as_percent_of_their_mean_size": 4.1}, "PBEsol against r²SCAN": {"on_each_member's_sign": {"agree": 2, "disagree": 0, "too_close_to_tell": 1}, "on_each_pair's_order": {"agree": 3, "disagree": 0}, "mean_difference": -0.03, "mean_absolute_difference_as_percent_of_the_mean_size": 13.8, "mean_absolute_difference_in_changes_between_members_as_percent_of_their_mean_size": 14.3}}}]}